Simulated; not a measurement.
{"film": "amorphous In–Zn oxide (In:Zn = 5:1)", "defect": "one added H", "method": "Plane-wave PAW DFT in VASP 6.6.1, with the potentials In_d, Ga_d_GW, Zn, O and H, at 450 eV, in a periodic amorphous cell of about 72 metal atoms, made self-consistent at the one k-point (¼, ¼, ¼). Each run begins with a rough one in PBEsol, which in a charged cell gives a BRMIX warning, as it starts from neutral atoms. Every run is a single point at a structure that r²SCAN relaxed in our DFT code, in a cell that a learned potential had quenched. A defect's structure is a minimum from a search about one site. It needn't be the lowest there, nor its charge the stable one. The cell has one defect for about 100 O, and a uniform background cancels any charge. Its O are matched to the perfect film's by the least movement, which also names any vacant site, and a distance from the defect is from the nearest of that site and its H. r²SCAN and LAK are meta-GGAs, and HSE06 is a screened hybrid. A quadrupole coupling, as NMR sees it, is C_Q = eQV_zz/h, where V_zz is the largest principal value in size of the electric field gradient at the nucleus, with the atoms at rest and no spin. η is that tensor's asymmetry, from 0 to 1, and near 1 the sign of C_Q means little. Q is 2.85783 for ²H, −25.58 for ¹⁷O, 772 for ¹¹⁵In, 107 for ⁷¹Ga and 122 for ⁶⁷Zn, in mb (Pyykkö, Mol. Phys. 116, 1328, 2018), the last good to 8%. The cores are frozen, so their polarisation is left out. The atoms described are any H, any hydroxyl's O, the nearest metal to any H on metal and, where electrons are trapped, the nearby metal or pair of metals whose spheres gain most s electrons in r²SCAN. Beside an H, those must also match the metals that hold the electrons in our DFT code. If that leaves no O or no metal, the most changed one is added, which is that within 4 Å whose 1s level the defect moves most, up or down. In, Ga and Zn count as bonded to O within 2.65, 2.35 and 2.5 Å, and to H within 2.45, 2.2 and 2.25, and H to O within 1.3.", "film's_making": "The film is modelled by 7 cubic, periodic and stoichiometric cells of 174 atoms, with no surface and no hydrogen of their own. A learned potential cooled each from a melt, at 30 K/ps from 1,900 to 700 K, at no pressure. Most compositions were cooled more slowly, but those like this one then tend to crystallise. 1 more of this film's cells was dropped for beginning to crystallise. r²SCAN relaxed the cells to zero pressure, though a cube keeps a shear stress of about 1 GPa, and aged them: it put a vacancy (neutral, and +2) or a proton at each O, or a hydride beside each metal atom, relaxed, undid that and relaxed again, and kept any form that was over 0.04 eV lower with no O–O or metal–metal bond. A wider search can still find lower ones. A sputtered or ALD film isn't made so, and its structure may differ.", "known_errors": "Against PySCF's r²SCAN with all electrons in 11 small molecules, the gradients at In, Ga and Zn were on average 10 to 12% too small with the usual potentials, and 2 to 4% with semicore ones, which free the next s and p shells. With either they were about 4% too small at O, and 3% too large at H. In four cells of amorphous InGaZnO₄, semicore potentials raised In's by 10%, Ga's by 9% and Zn's by 4%. No value here is corrected for that. In five defects' cells with the usual potentials, a cutoff of 600 eV or four k-points moved an element's in r²SCAN by under 1% on average. No larger cell was tried, and no second code has repeated a film.", "lab_check": "Against seven measured couplings of Zn, Ga and O in crystalline oxides and hydroxides, r²SCAN's median miss was 20%, which misses our bar of 15%, LAK's 20% and HSE06's 18%. r²SCAN's were 20 to 26% too small at three Ga, 43% at the one Zn, and up to 17% too large at three O. With semicore potentials, which we tried afterwards, its median miss was 18%. We found none at In or H, or in a film.", "series": "Quadrupole couplings: added H atoms in amorphous In–Zn oxide (In:Zn = 5:1)", "cell": {"name": "cell 7, site 123", "atoms_with_no_defect": "In60 Zn12 O102", "side_Å": 13.26, "film's_density_g/cm³": 6.63}, "charge": "+1", "hydrogen_is": "a hydroxyl", "atoms_within_4_Å_of_the_defect_or_described_below,_by_their_numbers_in_this_cell,_xyz_in_Å": "H 174: 0.00 0.00 0.00; O 123: 0.43 -0.66 0.56; O 125: -1.38 1.43 0.71; O 170: -2.08 -1.07 -0.70; In 27: -0.20 0.56 2.40; O 115: 1.16 -0.52 -2.25; In 47: 2.06 -1.56 -0.47; In 24: -0.95 -0.47 -2.53; In 10: -1.08 -2.45 0.75; O 78: 1.66 1.32 2.10; O 79: -1.23 -1.25 2.63; O 110: -1.26 1.53 -2.49; In 6: -0.32 2.92 -1.22; In 33: -3.10 0.17 0.74; Zn 60: 2.35 1.08 -1.95; O 100: 1.70 2.62 -0.97; O 114: 0.67 -3.25 -0.27; O 77: 3.71 0.15 -0.95; In 50: 1.80 3.22 1.27", "nuclei": [{"nucleus": "²H of atom 174", "is": "a hydroxyl's H", "neighbours_(and_how_many_O_each_metal_has)": "nearest O at 0.968 and 2.11 Å; its O has In at 2.13 Å (6 O), In at 2.29 Å (5 O), In at 2.36 Å (6 O)", "C_Q_MHz": {"r²SCAN": 0.291, "LAK": 0.292, "HSE06": 0.294}, "η": {"r²SCAN": 0.04, "LAK": 0.04, "HSE06": 0.04}}, {"nucleus": "¹⁷O of atom 123", "is": "a hydroxyl's O", "neighbours_(and_how_many_O_each_metal_has)": "In at 2.13 Å (6 O), In at 2.29 Å (5 O), In at 2.36 Å (6 O); H at 0.968 Å", "from_the_defect_Å": 0.97, "in_the_perfect_film": "In at 2.10 Å (6 O), In at 2.19 Å (5 O), In at 2.21 Å (5 O), In at 2.27 Å (6 O)", "moved_from_there_Å": 0.39, "in_the_perfect_film_in_r²SCAN": {"C_Q_MHz": 1.95, "η": 0.37}, "C_Q_MHz": {"r²SCAN": -6.39, "LAK": -6.76, "HSE06": -6.33}, "η": {"r²SCAN": 0.61, "LAK": 0.54, "HSE06": 0.65}}, {"nucleus": "¹¹⁵In of atom 24", "is": "the most changed metal within 4 Å", "neighbours": "O at 2.03, 2.06, 2.12, 2.23 and 2.40 Å; nearest metal In at 3.27 Å", "from_the_defect_Å": 2.74, "in_the_perfect_film": "O at 2.05, 2.13, 2.14, 2.14 and 2.21 Å; nearest metal In at 3.26 Å", "moved_from_there_Å": 0.84, "in_the_perfect_film_in_r²SCAN": {"C_Q_MHz": 132, "η": 0.96}, "C_Q_MHz": {"r²SCAN": -325, "LAK": -323, "HSE06": -342}, "η": {"r²SCAN": 0.47, "LAK": 0.48, "HSE06": 0.48}}], "other_atoms_within_4_Å": {"columns": "the atom (and its neighbours), its distance from the defect in Å, C_Q in MHz in the perfect film in r²SCAN, the same here in r²SCAN, LAK and HSE06, and η here in r²SCAN", "rows": ["O 125 (In3) 2.11 2.64 2.64 2.53 2.74 0.91", "O 170 (In4) 2.45 0.81 -1.71 1.63 -1.79 0.92", "In 27 (5 O) 2.47 164 295 292 312 0.74", "O 115 (In3Zn) 2.59 1.81 -2.10 -1.96 -2.23 0.75", "In 47 (6 O) 2.63 -235 -167 -164 -175 0.96", "In 10 (6 O) 2.78 154 133 132 141 0.12", "O 78 (In2Zn) 2.98 5.82 6.33 5.90 6.59 0.18", "O 79 (In3Zn) 3.16 -1.78 -2.21 -2.06 -2.33 0.85", "O 110 (In3) 3.18 4.58 5.04 4.70 5.26 0.28", "In 6 (5 O) 3.19 302 297 294 312 0.85", "In 33 (5 O) 3.19 280 187 186 199 0.36", "Zn 60 (4 O) 3.24 -14.9 -13.5 -13.8 -14.1 0.76", "O 100 (In3Zn) 3.27 1.29 1.38 1.30 1.41 0.70", "O 114 (In4) 3.32 1.80 1.46 1.37 1.46 0.35", "O 77 (In3Zn) 3.83 2.87 2.88 2.70 2.99 0.72", "In 50 (5 O) 3.90 -173 -175 -175 -184 0.17"]}, "run_times": ["r²SCAN ground state, with core levels and field gradients, in VASP, 2 runs (174 to 175 atoms): 438 to 468 s each on 16 vCPUs (Intel Xeon).", "LAK ground state, with core levels and field gradients, in VASP (175 atoms): 556 s on 16 vCPUs (Intel Xeon).", "HSE06 ground state, with core levels and field gradients, in VASP (175 atoms): 2,359 s on 16 vCPUs (Intel Xeon)."]}